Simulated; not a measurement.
{"series": "dissociative adsorption, as the crystal changes (reaction: PCl₃(g) → PCl₂* + Cl*; face: (001)-2×1; cover of the other sites: none; site: whichever two nearby dimer atoms give the lowest path)", "what_changes": "the crystal", "about": "These values are gathered from the members' own records, and the series may have further members that aren't given here. A pair of members is compared in the methods that have both. The methods disagree on it if two put it in opposite orders, each by more than any stated margin, and it's otherwise too close to tell if one is within that margin. Signs are counted likewise. A percentage is null where the mean size is within the margin. Agreement between methods doesn't show that they're right.", "quantities": [{"quantity": "the adsorption energy, in eV", "methods_and_checks": ["Plane-wave PAW DFT on slabs in the DFT code, with no zero-point terms. A learned potential proposed the structures, r²SCAN+rVV10 converged them, and any other method is a single point on those. This sort of step missed our check against measurements. Against 3 measured activation energies of hydrides' and HCl's sticking on Si(001) and Ge(001), with zero-point terms added and the lowest of our mechanisms for each, r²SCAN+rVV10 was off by 0.33 eV on average (98% of their mean size), and too low in each. On the same structures the error was 0.26 eV (77%) in HSE06-D3(BJ), 0.21 eV (62%) in rev-vdW-DF2, 0.19 eV (57%) in RPBE. An apparent activation energy of sticking is only a rough measure of the saddle's energy from the gas. RPBE has no dispersion term, so can put a state that dispersion binds, as it does a large adsorbed molecule, far too high. The methods' agreement is therefore also counted without it."], "members": [{"member": "Ge, at whichever two nearby dimer atoms give the lowest path (bare Ge and bare Ge)", "r²SCAN+rVV10": -0.94, "HSE06-D3(BJ)": -1.09, "rev-vdW-DF2": -0.71, "RPBE": 0.08}, {"member": "Si, at whichever two nearby dimer atoms give the lowest path (bare Si and bare Si)", "note": "Its own record lists a doubt.", "r²SCAN+rVV10": -0.99, "HSE06-D3(BJ)": -1.19, "rev-vdW-DF2": -0.82, "RPBE": 0.02}], "agreement": {"margin": 0.03, "all methods but RPBE": {"on_each_member's_sign": {"agree": 2, "disagree": 0}, "on_each_pair's_order": {"agree": 1, "disagree": 0}}, "all methods": {"on_each_member's_sign": {"agree": 0, "disagree": 1, "too_close_to_tell": 1}, "on_each_pair's_order": {"agree": 1, "disagree": 0}}, "HSE06-D3(BJ) against r²SCAN+rVV10": {"on_each_member's_sign": {"agree": 2, "disagree": 0}, "on_each_pair's_order": {"agree": 1, "disagree": 0}, "mean_difference": -0.175, "mean_absolute_difference_as_percent_of_the_mean_size": 18.1, "mean_absolute_difference_in_changes_between_members_as_percent_of_their_mean_size": 100.0}, "rev-vdW-DF2 against r²SCAN+rVV10": {"on_each_member's_sign": {"agree": 2, "disagree": 0}, "on_each_pair's_order": {"agree": 1, "disagree": 0}, "mean_difference": 0.2, "mean_absolute_difference_as_percent_of_the_mean_size": 20.7, "mean_absolute_difference_in_changes_between_members_as_percent_of_their_mean_size": 120.0}, "RPBE against r²SCAN+rVV10": {"on_each_member's_sign": {"agree": 0, "disagree": 1, "too_close_to_tell": 1}, "on_each_pair's_order": {"agree": 1, "disagree": 0}, "mean_difference": 1.02, "mean_absolute_difference_as_percent_of_the_mean_size": 105.2, "mean_absolute_difference_in_changes_between_members_as_percent_of_their_mean_size": 20.0}}}, {"quantity": "the reaction energy, in eV", "methods_and_checks": ["Plane-wave PAW DFT on slabs in the DFT code, with no zero-point terms. A learned potential proposed the structures, r²SCAN+rVV10 converged them, and any other method is a single point on those. This sort of step missed our check against measurements. Against 3 measured activation energies of hydrides' and HCl's sticking on Si(001) and Ge(001), with zero-point terms added and the lowest of our mechanisms for each, r²SCAN+rVV10 was off by 0.33 eV on average (98% of their mean size), and too low in each. On the same structures the error was 0.26 eV (77%) in HSE06-D3(BJ), 0.21 eV (62%) in rev-vdW-DF2, 0.19 eV (57%) in RPBE. An apparent activation energy of sticking is only a rough measure of the saddle's energy from the gas. RPBE has no dispersion term, so can put a state that dispersion binds, as it does a large adsorbed molecule, far too high. The methods' agreement is therefore also counted without it."], "members": [{"member": "Ge, at whichever two nearby dimer atoms give the lowest path (bare Ge and bare Ge)", "note": "In RPBE another of its products lies lower.", "r²SCAN+rVV10": -2.07, "HSE06-D3(BJ)": -2.18, "rev-vdW-DF2": -1.76, "RPBE": -0.88}, {"member": "Si, at whichever two nearby dimer atoms give the lowest path (bare Si and bare Si)", "note": "Its own record lists a doubt.", "r²SCAN+rVV10": -3.13, "HSE06-D3(BJ)": -3.31, "rev-vdW-DF2": -2.88, "RPBE": -2.02}], "agreement": {"margin": 0.03, "all methods but RPBE": {"on_each_member's_sign": {"agree": 2, "disagree": 0}, "on_each_pair's_order": {"agree": 1, "disagree": 0}}, "all methods": {"on_each_member's_sign": {"agree": 2, "disagree": 0}, "on_each_pair's_order": {"agree": 1, "disagree": 0}}, "HSE06-D3(BJ) against r²SCAN+rVV10": {"on_each_member's_sign": {"agree": 2, "disagree": 0}, "on_each_pair's_order": {"agree": 1, "disagree": 0}, "mean_difference": -0.145, "mean_absolute_difference_as_percent_of_the_mean_size": 5.6, "mean_absolute_difference_in_changes_between_members_as_percent_of_their_mean_size": 6.6}, "rev-vdW-DF2 against r²SCAN+rVV10": {"on_each_member's_sign": {"agree": 2, "disagree": 0}, "on_each_pair's_order": {"agree": 1, "disagree": 0}, "mean_difference": 0.28, "mean_absolute_difference_as_percent_of_the_mean_size": 10.8, "mean_absolute_difference_in_changes_between_members_as_percent_of_their_mean_size": 5.7}, "RPBE against r²SCAN+rVV10": {"on_each_member's_sign": {"agree": 2, "disagree": 0}, "on_each_pair's_order": {"agree": 1, "disagree": 0}, "mean_difference": 1.15, "mean_absolute_difference_as_percent_of_the_mean_size": 44.2, "mean_absolute_difference_in_changes_between_members_as_percent_of_their_mean_size": 7.5}}}]}